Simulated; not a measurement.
{"formula": "LuMnF7", "space_group": "P2_1/m", "property": "magnetic ground state among collinear orders", "method": {"name": "r²SCAN+U (U = 1.7 eV on Mn)", "program": "dft", "known_error": "On oxides and halides with a U in our tests, it told rightly whether a magnet has a net moment or is an antiferromagnet in 158 of 184, missed measured ordered moments by 0.3 μB on average, and gave an order to 10 of 11 that really have none. Its competing phases and elements may have used any of our builds. Put on one zero, their energies agreed within 0.13 meV per atom in nine of ten, but about one magnetic run in fifty ended in another state."}, "notes": ["The moments are spins alone, and a site's is that within a sphere whose radius is about 0.4 of its atom's shortest bond.", "A label such as F3 counts that element's sites, in the structure's order.", "In our tests on five chlorides and bromides, the gap in r²SCAN with a U was up to 1.5 eV too narrow. We have tested no fluoride, whose gap may be several eV too narrow."], "caution": "Some of these results are doubtful; see the notes after them.", "structure": {"cell": {"a": 5.689, "b": 5.469, "c": 7.906, "beta": 104.28}, "sites": [["Lu", "2e", 0.1513, 0.25, 0.1982], ["Mn", "2e", 0.32, 0.25, 0.7255], ["F", "2a", 0, 0, 0], ["F", "2e", 0.2792, 0.25, 0.4896], ["F", "2e", 0.3747, 0.25, 0.9571], ["F", "4f", 0.0924, 0.0119, 0.7], ["F", "4f", 0.4474, 0.5172, 0.2599]], "relaxed_in": "r²SCAN+U (U = 1.7 eV on Mn)", "starting_structure": "a guess, made by putting other elements into another crystal's structure, and relaxing or resizing it with learned potentials"}, "values": {"magnetic_order": "antiferromagnetic", "kind_of_order_is_decided_in_this_method": true, "net_moment_μB_per_formula_unit": 0.0, "site_moments_μB": {"Mn": [2.46, -2.46], "F3": [0.04, -0.04]}, "list_of_orders": [{"order": "the ground state's order (spins opposed in half of the Mn–Mn pairs at 5.11 Å, half at 5.20 Å, half at 5.29 Å and all at 5.69 Å)", "energy_meV_per_magnetic_atom": -0.6}, {"order": "spins opposed in none of the Mn–Mn pairs at 5.11 Å, none at 5.20 Å, all at 5.29 Å and all at 5.69 Å", "energy_meV_per_magnetic_atom": -0.5}, {"order": "spins opposed in all of the Mn–Mn pairs at 5.11 Å, none at 5.20 Å, all at 5.29 Å and all at 5.69 Å", "energy_meV_per_magnetic_atom": -0.4}, {"order": "spins opposed in half of the Mn–Mn pairs at 5.11 Å, half at 5.20 Å, half at 5.29 Å and none at 5.69 Å", "energy_meV_per_magnetic_atom": -0.4}, {"order": "parallel spins", "energy_meV_per_magnetic_atom": 0}]}, "ground_state": {"method": "r²SCAN+U", "program": "dft", "energy_above_hull_meV_per_atom": 0}, "notes_on_the_results": {"notes": ["By their coarse meshes of k-points, the list's energies can be several meV off.", "The lowest orders that were compared lie within 1 meV per magnetic atom of each other, so in this method the crystal would order only below about 10 K, if at all, unless other pairs of spins couple more strongly.", "Spins are opposed in half of the Mn–Mn pairs at 5.11 Å and in half at 5.20 Å. The spins form alternating (110) layers, 3.9 Å apart.", "This is the lowest state found from 11 collinear starts. The list's distances and energies, per Mn, are from rougher runs with fewer k-points, on the structure relaxed from parallel spins. With the full k-points, and relaxed only where that promised a gain, this state lies 0.6 meV per Mn below parallel spins. Relaxing this order promised next to no gain, so its structure is the one to which the parallel start relaxed. The list leaves out further states, from −0.3 up."]}}